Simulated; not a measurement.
{"material": "amorphous In₆₅W₁₈Ge₁₁Si₆ oxide", "nominal_atomic_percent": {"Ge": 3.85, "In": 22.77, "O": 64.97, "Si": 2.1, "W": 6.3}, "how_its_cells_were_made": "The learned potential PET-MAD-S 1.6 cooled 6 melts of about 98 atoms (starting temperature 3000 to 3600 K) at 66 to 78 K/ps, with its pressure corrected to DFT's, to 45% of their starting temperature, and then to 300 K in a few ps. VASP, in r²SCAN+rVV10 without spin, then relaxed each glass's atoms and volume at 0 K. Springs kept the hot anions from pairing. So fast a quench leaves more disorder than a real glass has, and the composition may really crystallise or unmix.", "cell": "Number 2 of 6. One cell's values scatter about the glass's.", "atoms_in_the_cell": {"Ge": 4, "In": 22, "O": 63, "Si": 2, "W": 6}, "structure": {"method": "A learned potential's quench, last relaxed in r²SCAN+rVV10 by our DFT code.", "cubic_cell_side_angstrom": 10.878, "positions_angstrom": {"Ge": [[2.39, 9.68, 2.96], [8.76, 7.91, 0.48], [7.8, 4.38, 7.1], [1.27, 4.32, 0.38]], "In": [[5.61, 0.1, 3.39], [5.99, 7.27, 2.5], [8.95, 6.49, 5.09], [0.97, 8.89, 5.79], [8.27, 8.85, 8.5], [10.31, 0.22, 3.75], [9.42, 3.52, 4.13], [4.32, 5.0, 7.33], [0.92, 2.08, 5.58], [7.99, 4.74, 1.49], [9.92, 2.02, 0.84], [0.63, 5.41, 6.75], [9.72, 5.29, 9.57], [6.09, 6.08, 9.71], [0.23, 6.38, 2.31], [4.12, 8.51, 8.21], [0.14, 9.82, 0.54], [3.15, 7.42, 0.26], [2.55, 1.75, 2.24], [2.77, 0.2, 10.1], [10.58, 0.31, 8.04], [6.01, 9.41, 10.82]], "O": [[1.68, 6.38, 3.86], [5.15, 8.19, 4.29], [10.24, 8.07, 1.43], [0.3, 4.06, 5.26], [3.03, 3.95, 0.18], [4.06, 6.56, 8.88], [4.36, 5.95, 3.27], [0.65, 0.34, 9.92], [8.51, 0.06, 7.99], [3.05, 8.14, 2.34], [10.48, 8.99, 8.28], [9.37, 5.08, 7.56], [0.43, 10.82, 6.11], [9.85, 0.19, 1.74], [8.06, 8.08, 6.47], [5.58, 1.84, 7.65], [1.93, 10.5, 1.36], [3.95, 1.45, 0.54], [6.61, 4.96, 3.09], [9.1, 7.25, 9.77], [3.54, 3.42, 3.04], [0.96, 2.79, 1.23], [2.0, 8.34, 7.62], [6.46, 5.42, 7.55], [5.49, 3.84, 1.18], [3.48, 10.61, 7.93], [7.45, 7.47, 4.12], [1.12, 1.47, 3.65], [9.53, 5.52, 3.28], [2.31, 4.28, 7.54], [8.73, 2.97, 2.21], [10.35, 4.9, 0.66], [2.96, 2.14, 9.04], [4.9, 0.23, 5.48], [6.26, 2.19, 10.19], [9.58, 1.67, 4.98], [6.05, 9.51, 1.98], [6.43, 8.1, 9.19], [5.53, 8.86, 6.76], [7.87, 2.76, 7.72], [0.61, 2.22, 7.68], [5.94, 2.19, 3.51], [0.55, 6.39, 8.63], [8.04, 4.57, 5.38], [3.47, 6.41, 5.92], [5.01, 4.11, 5.36], [7.2, 10.22, 4.68], [0.78, 3.82, 9.6], [7.73, 4.84, 10.29], [8.79, 1.67, 10.02], [8.29, 9.49, 10.79], [2.8, 8.83, 4.74], [1.35, 8.36, 10.23], [5.16, 7.01, 0.58], [0.68, 9.41, 3.58], [3.55, 0.12, 3.22], [3.93, 9.31, 10.24], [10.78, 7.12, 5.78], [3.01, 2.1, 6.15], [1.77, 5.95, 0.97], [7.74, 6.87, 1.39], [6.36, 10.77, 9.22], [4.92, 4.14, 9.24]], "Si": [[0.84, 7.99, 8.72], [1.74, 3.06, 8.49]], "W": [[4.62, 3.12, 10.72], [6.64, 8.68, 5.37], [7.35, 1.4, 8.94], [4.21, 1.02, 6.87], [3.28, 7.03, 4.26], [5.21, 3.84, 3.61]]}}, "density": {"method": "The volume that VASP's r²SCAN+rVV10 gave after the learned potential's quench.", "known_error": "It was 4% from the measured density (root mean square) in 45 oxide glasses and dense films.", "g_per_cm3": 6.43}, "thermal_conductivity": {"method": "Calculated by the harmonic theory of Allen and Feldman, in r²SCAN+rVV10 without spin, by our plane-wave PAW DFT code. That relaxed the cell's atoms again at its volume, to 0.003 eV/Å, and found its force constants by perturbation theory, at 500 eV and Γ. They were interpolated to 4×4×4 wavevectors, with the long-ranged forces of the Born charges. A mode's diffusivity sums its couplings to the others by the heat flux, and we gave that sum's delta function a Gaussian's standard deviation of 1.1 meV, which is four spacings of the lower half of the modes. The modes have Bose–Einstein statistics, and the structure is frozen at every temperature. Anharmonicity, the long free paths of sound waves, any electrons' heat and a film's interfaces are left out.", "known_error": "It usually reads low, and it failed its check on films. For about 55 bulk oxide glasses at room temperature, it gave a median 0.8 of the measured value, and 0.65 to 1.1 for eight in ten. About a quarter of those were measured as diffusivities, which we multiplied by our own heat capacities. For 19 oxide and nitride films the median was 0.8 too, but that range was 0.5 to 1.6, and it predicted the changes between one laboratory's films no better than assuming none. In–Zn and In–Ga–Zn oxides read 0.45 to 0.75, and no oxide of Hf or Zr could be checked. Other temperatures are nearly unchecked, and the cold values can be much lower still, as Si₃N₄'s was at 100 K.", "at_300_k_w_per_m_k": 0.655, "along_x_y_and_z_at_300_k_w_per_m_k": [0.612, 0.651, 0.701], "by_temperature_w_per_m_k": {"100 K": 0.39, "150 K": 0.498, "200 K": 0.57, "250 K": 0.619, "300 K": 0.655, "400 K": 0.699, "500 K": 0.725, "600 K": 0.74}}, "dielectric_response": {"method": "Perturbation theory in r²SCAN+rVV10 by our DFT code, on a shifted 2×2×2 mesh, with the ions' part from the harmonic modes at Γ. One soft mode can dominate that part in a cell.", "known_error": "These weren't themselves checked against measurements. In 356 oxide cells both constants were a median 2% above those of a method in VASP, whose static constant erred by about 25% against measured oxides. That one was 1.6 to 1.8 times too high for five of nine films with much La or Zr, and only 0.4 to 0.6 of the four highest measured constants, those of Nb₂O₅, SrTa₂O₆, LaLuO₃ and a bismuth borate.", "electronic_dielectric_constant": 4.06, "static_dielectric_constant": 15.6, "mean_born_charges_e": {"Ge": 3.61, "In": 3.41, "O": -2.08, "Si": 3.32, "W": 5.78}}, "run_times": ["r²SCAN+rVV10 relaxation, perturbation theory with a field and Allen–Feldman sums in our DFT code (97 atoms): 658 s on 16 vCPUs (AMD EPYC)."]}